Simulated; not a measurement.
{"formula": "CsK2In3F12", "space_group": "R-3m", "property": "relaxed structure and formation energy", "method": {"name": "r²SCAN", "program": "dft", "known_error": "On oxides and halides in our tests, it missed measured formation enthalpies by 0.07 eV per atom and volumes by 1% on average. Its competing phases and elements may have used any of our builds. Put on one zero, their energies agreed within 0.13 meV per atom in nine of ten, but about one magnetic run in fifty ended in another state."}, "notes": ["A learned potential took the relaxation's first steps, and DFT finished it. No distortion of lower symmetry was looked for, except any that an order of spins or orbitals brings, so the crystal may be unstable against one.", "The hull is built from a list of measured and predicted phases of these elements, in the same method. Most of those were relaxed by a learned potential and then loosely by DFT, which in a few left the potential's cell as it was.", "A label such as F1 counts that element's sites, in the structure's order.", "The formation energy is relative to bcc Cs, bcc K, tetragonal In and F₂ molecules.", "Our list of phases has no other structure of this formula, so none was compared.", "The gap of a halide in r²SCAN is typically 25 to 35% too narrow, by our tests."], "structure": {"cell": {"a": 7.98, "c": 19.029}, "sites": [["Cs", "3a", 0, 0, 0], ["K", "6c", 0, 0, 0.3615], ["In", "9d", 0.5, 0, 0.5], ["F", "18h", 0.1264, 0.8736, 0.1452], ["F", "18h", 0.1347, 0.8653, 0.73]], "relaxed_in": "r²SCAN", "before_relaxation": {"source": "a calculated one from the Alexandria database", "space_group": "R-3m", "cell": {"a": 8.073, "c": 18.495}, "sites": [["Cs", "3a", 0, 0, 0], ["K", "6c", 0, 0, 0.3693], ["In", "9d", 0.5, 0, 0.5], ["F", "18h", 0.1288, 0.8712, 0.1446], ["F", "18h", 0.1347, 0.8653, 0.726]]}}, "values": {"formation_energy_eV_per_atom": -2.891, "energy_above_hull_meV_per_atom": 51, "cohesive_energy_eV_per_atom": 4.01, "band_gap_eV": 5.36, "gap_is_direct": false, "least_direct_gap_eV": 5.45, "density_g_per_cm3": 3.72, "volume_Å3_per_atom": 19.43, "magnetic_order": "none", "dimensions_of_bonding": 3, "is_polar": false, "nearest_neighbours_Å": {"In–F": 2.01, "K–F": 2.55, "Cs–F": 3.0}, "neighbours": {"Cs": "12 F (6 at 3.00 and 6 at 3.27 Å)", "K": "3 F at 2.55 Å [KF₃, with angles of 78°]", "In": "6 F (2 at 2.01 and 4 at 2.12 Å) [InF₆ octahedron]", "F1": "2 In at 2.12 Å (140° apart) and 1 Cs at 3.27 Å", "F2": "1 In at 2.01 Å, 1 K at 2.55 Å and 1 Cs at 3.00 Å"}, "shortest_distances_of_other_pairs_Å": {"Cs–In": 3.92, "In–In": 3.99}, "lowest_mixture_of_other_formulas": [{"formula": "KInF4", "space_group": "P3_121", "share_of_atoms": 0.611, "formation_energy_eV_per_atom": -2.94, "structure_is_by_analogy": true}, {"formula": "Cs2In3F11", "space_group": "Cmcm", "share_of_atoms": 0.296, "formation_energy_eV_per_atom": -2.922, "structure_is_by_analogy": true}, {"formula": "Cs2KInF6", "space_group": "Fm-3m", "share_of_atoms": 0.093, "formation_energy_eV_per_atom": -3.024, "structure_is_from": "the Materials Project"}], "energy_above_that_mixture_meV_per_atom": 51}, "notes_on_the_results": {"notes": ["Through its 6 F, In shares corners with 4 In (In–F–In 140°). That count leaves out Cs and K.", "No moments survive from a start with parallel spins.", "The band gap is indirect, from the zone-boundary point k = (0, 0.5, 1) to Γ. The least direct gap lies at Γ. Here k is in the reciprocal axes of the conventional cell."]}, "run_times": {"relaxation_and_ground_state": ["The learned potential PET-MAD, first guess at the structure, which DFT may not use (18 atoms): 16 s on 4 vCPUs (Intel Xeon).", "r²SCAN single point, 2 runs (18 atoms): 10 s (3×3×3 k-mesh, spin-polarised) and 15 s (5×5×5 k-mesh) on 4 vCPUs.", "r²SCAN relaxation (18 atoms, 3×3×3 k-mesh, 6 steps): 15 s on 4 vCPUs (Intel Xeon).", "r²SCAN single point with band energies (18 atoms, 3×3×3 k-mesh, bands at 40 k-points): 6 s on 16 vCPUs (Intel Xeon).", "r²SCAN single point with band energies (18 atoms, 3×3×3 k-mesh, bands at 27 k-points): 7 s on 4 vCPUs (AMD EPYC).", "Together these used 5.8 vCPU-minutes."]}}